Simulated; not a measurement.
{"formula": "In2AlSe4", "space_group": "I-42m", "property": "electric field gradients and quadrupole couplings", "method": {"name": "r²SCAN+rVV10", "program": "dft", "known_error": "In our tests on 74 crystals, 83 quadrupole couplings of various elements lay typically 10% from the measured ones, and within 25% four times in five, though small ones can be far off."}, "notes": ["The gradients are for atoms at rest. Vzz is the tensor's principal value of largest size. A coupling is the size of eQVzz/h, for the isotope's tabulated quadrupole moment Q (Stone, IAEA, INDC(NDS)-0833, 2021).", "Spin–orbit coupling is left out, which can move the gradients at and beside In. In our tests it moved some heavy elements' by next to nothing, and Bi's in Bi₂Se₃ by over half."], "caution": "Some of these results are doubtful; see the notes after them.", "values": {"sites": {"In": {"Vzz_1e21_V_per_m2": 3.86, "asymmetry": 0.0, "isotope": "115In", "quadrupole_coupling_size_MHz": 72.0, "highest_NQR_line_MHz": 12.0}, "Al": {"Vzz_1e21_V_per_m2": 2.12, "asymmetry": 0.0, "Vzz_axis": "along c", "isotope": "27Al", "quadrupole_coupling_size_MHz": 7.51, "highest_NQR_line_MHz": 2.25}, "Se": {"Vzz_1e21_V_per_m2": 16.2, "asymmetry": 0.98}}}, "structure": {"cell": {"a": 6.5, "c": 9.393}, "sites": [["In", "4d", 0, 0.5, 0.25], ["Al", "2a", 0, 0, 0], ["Se", "8i", 0.2387, 0.2387, 0.1025]], "relaxed_in": "r²SCAN+rVV10", "starting_structure": "a calculated one from the Alexandria database"}, "ground_state": {"method": "r²SCAN+rVV10", "program": "dft", "energy_above_hull_meV_per_atom": 101, "magnetic_order": "none"}, "notes_on_the_results": {"notes": ["By Löwdin's projections, Al's p orbital along the axis of Vzz holds 0.52 electrons, and the two across it 0.58 each on average. These counts move charge from anions to cations, so they compare only between sites with like neighbours, and to about 0.03 electron. In our tests an imbalance of under 0.2 electron followed the gradient poorly.", "At In and Se, a coarser mesh of k-points may change the gradient by up to a quarter, or by 0.04 × 10²¹ V/m² where it is small.", "Where the asymmetry is near 1, Vzz's sign and axis say little."]}, "run_times": {"this_property": ["r²SCAN+rVV10 single point with electric field gradients, 2 runs (7 atoms): 12 s (10×10×10 k-mesh) and 23 s (2,025 k-points) on 16 vCPUs (Intel Xeon).", "r²SCAN+rVV10 single point (7 atoms, 432 k-points): 17 s on 4 vCPUs (AMD EPYC).", "Together these used 10 vCPU-minutes."]}}